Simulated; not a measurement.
{"formula": "Sc5Se8", "space_group": "C2/m", "property": "surface energy and work function", "of": {"face": "(2 0 -1)", "termination": "half a plane of Sc, with 3 Se at 1.56 Å beneath it as cut"}, "method": {"name": "r²SCAN+rVV10 on a slab", "program": "dft", "known_error": "In our r²SCAN tests, work functions were 0.2 eV too low on average and up to 0.7 (37 faces of 16 crystals), and five elements' mean surface energies within 21% of measurement; compounds' are untested."}, "notes": ["The surface stress is rough: in our test on one face of a metal, it went from 0.8 to 1.9 N/m with the mesh and the thickness.", "The cut leaves half of one plane on each side, and a face that ends in a whole plane can have very different values.", "The cut breaks 5.9 Sc–Se (2.68 to 2.69 Å) and 2.0 Sc–Sc (3.35 Å) bonds per nm², for the two new faces together.", "The slab is bare and stoichiometric. A learned potential (PET-OMat) chose its cut and starting positions, from which r²SCAN+rVV10 relaxed it. A reconstruction may have been missed, and no other thickness was tried."], "structure": {"cell": {"a": 12.549, "b": 7.672, "c": 9.024, "beta": 132.95}, "sites": [["Sc", "2a", 0, 0, 0], ["Sc", "4h", 0, 0.2607, 0.5], ["Sc", "4i", 0.2708, 0, 0.0075], ["Se", "4i", 0.0261, 0, 0.3217], ["Se", "4i", 0.4544, 0, 0.6628], ["Se", "8j", 0.2102, 0.2401, 0.1696]], "relaxed_in": "r²SCAN+rVV10", "starting_structure": "a calculated one from the Alexandria database", "slab": {"atoms": 52, "thickness_A": 12.5, "surface_cell": {"a": 7.64, "b": 13.27, "gamma": 90.3}}}, "values": {"surface_energy_J_per_m2": 0.63, "work_function_eV": 4.94, "tensile_surface_stress_averaged_over_directions_N_per_m": 0.0, "outer_atoms_move_out_from_slab_middle_A": {"Sc": -0.38}}, "ground_state": {"method": "r²SCAN+rVV10", "program": "dft", "energy_above_hull_meV_per_atom": 78, "magnetic_order": "none"}, "run_times": {"this_property": ["The learned potential PET-OMat, first guess at the structure, which DFT may not use (13 atoms): 12 s on 4 vCPUs (AMD EPYC).", "The learned potential PET-OMat, screening and relaxations of candidate slabs, 3 runs (at most 112 atoms): from 58 s (1 face) to 3.5 min (13 faces) on 16 vCPUs, summing to 5.5 min.", "r²SCAN+rVV10 relaxation in a fixed cell, 3 runs (cell with vacuum): from 36 s (26 atoms, 25 k-points, 6 steps) to 57 s (52 atoms, 15 k-points, 5 steps) on 16 vCPUs (AMD EPYC), summing to 2.5 min.", "r²SCAN+rVV10 single point, 4 runs: from 4 s (26 atoms, 64 k-points, cell with vacuum) to 6 s (26 atoms, 440 k-points) on one H100 GPU, summing to 20 s.", "r²SCAN+rVV10 single point (13 atoms, 640 k-points): 3.1 min on 4 vCPUs (AMD EPYC 7R43).", "r²SCAN+rVV10 single point (52 atoms, 40 k-points, cell with vacuum): 71 s on 16 vCPUs (AMD EPYC).", "r²SCAN+rVV10 single point with band energies (26 atoms, 64 k-points, bands at 13 k-points, cell with vacuum): 66 s on 16 vCPUs (Intel Xeon).", "Together these used 3.0 vCPU-hours and 20 s of an H100.", "These runs were for 3 cuts of its faces together."]}}